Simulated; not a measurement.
{"formula": "Cs3Na2Cl5", "space_group": "Immm", "property": "refractive index and optical absorption", "method": {"name": "r²SCAN+rVV10 by independent particles, moved to HSE06's gap, without excitons, local fields, phonons or spin–orbit coupling", "program": "dft", "known_error": "In our tests on 54 crystals with direct gaps over 1.2 eV, it missed the refractive index measured below the gap by 3% on average, while Abbe numbers were about a quarter too high, and absorption near the edge was often only half the measured."}, "notes": ["The onsets rest on HSE06's gap, which is too narrow in such halides, and leave out excitons, which lower a real edge and so take back part of that error. In our tests on five, that gap lay from 1.5 eV under the measured edge of absorption to 0.3 above it.", "The remaining notes are on the crystal's structure and ground state.", "The gap of a halide in r²SCAN+rVV10 is typically 25 to 35% too narrow, by our tests."], "structure": {"cell": {"a": 4.23, "b": 5.622, "c": 25.866}, "sites": [["Cs", "2a", 0, 0, 0], ["Cs", "4j", 0.5, 0, 0.3874], ["Na", "4j", 0.5, 0, 0.2152], ["Cl", "2c", 0.5, 0.5, 0], ["Cl", "4i", 0, 0, 0.2798], ["Cl", "4j", 0.5, 0, 0.1114]], "relaxed_in": "r²SCAN+rVV10", "starting_structure": "a calculated one, made by putting other elements into a structure from the Materials Project or the Crystallography Open Database and relaxing it with the learned potential PET-OMat"}, "values": {"refractive_index_at_long_wavelengths": 1.63, "electronic_permittivity": 2.66, "refractive_index_at_589_nm": 1.65, "birefringence_at_long_wavelengths": 0.002, "birefringence_at_589_nm": 0.003, "abbe_number": 49, "onset_of_direct_absorption_at_1_per_μm_eV": 6.39, "onset_above_band_gap_eV": 0.14, "onset_of_direct_absorption_at_10_per_μm_eV": 7.17, "direct_absorption_at_589_nm_per_μm": 0, "efficiency_of_an_ideal_solar_cell_0.5_μm_thick_by_direct_absorption_percent": 0.0}, "ground_state": {"method": "r²SCAN+rVV10", "program": "dft", "energy_above_hull_meV_per_atom": 24, "magnetic_order": "none"}, "notes_on_the_results": {"notes": ["Every transition is moved up by 0.75 eV, which makes the least direct gap 6.24 eV, as in HSE06. That is also its band gap.", "The transition across r²SCAN+rVV10's least direct gap, at Γ, is allowed: its Kane energy 2|p|²/m is 1.15 eV, as a mean over polarisations (0.00 along a, 3.5 along b and 0.00 along c). Another strong transition lies only 0.10 eV higher, and isn't counted.", "Some polarisation reaches 1 per μm at 6.28 eV, and at 6.44 eV all of them do, a spread of 0.16 eV. By axis, it is first reached at 6.38 eV along a, 6.28 eV along b and 6.44 eV along c.", "Up to 13 eV, the mean ε₂, smoothed by 0.1 eV, has peaks of 3.2 at 8.6 eV and 3.4 at 10.3 eV."]}, "run_times": {"this_property": ["HSE06 single point with band energies (10 atoms, 25 k-points, bands at 6 k-points): 10 s on 16 vCPUs (Intel Xeon).", "r²SCAN+rVV10 single point with independent-particle optics (10 atoms, 64 k-points, 94 bands, k·p interpolation between the k-points): 70 s on 4 vCPUs (Intel Xeon).", "r²SCAN+rVV10 single point with independent-particle optics (10 atoms, 64 k-points, 1 k-point for the optics, 30 empty bands): 24 s on 4 vCPUs (Intel Xeon).", "Together these used 8.9 vCPU-minutes."]}}